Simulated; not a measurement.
{"property": "XPS core-level shifts at a defect", "host": "zinc-blende BAs", "formula": "BAs", "space_group": "F-43m", "defect": "a vacancy of B", "symbol": "v_B(-3)", "charge": -3, "series": ["Core-level shifts of the host's atoms around native defects in zinc-blende BAs"], "method": "Every value is calculated by DFT, and not measured, in the plane-wave PAW program VASP 6.6.1. The cell has 216 sites, on a lattice from r²SCAN in our DFT code, with one mean-value k-point, a cutoff of 320 eV and the PAW files As_GW and B_GW. The start is the lowest state of this charge in an earlier search of many sites, shapes and spins, in r²SCAN and HSE06. Its relaxation is in the meta-GGA r²SCAN, as a closed shell. That state's bonds, charges and core levels are used to choose at most three atoms, within 5.5 Å of the defect. On that structure, r²SCAN, the screened hybrid HSE06 and the GGA PBEsol give each one's binding energy as the difference of two total energies (ΔSCF), without and with a whole core hole. Its electron leaves the cell, the valence electrons relax, and the atoms and the other core electrons are held. The hole has no spin, and there is no spin–orbit coupling. Such an energy holds a constant of the PAW file, so only its shift is given, from a reference in the same supercell. Our own code aligns each cell with the perfect one by its far atoms' core levels, and takes out the potential of a charged defect's images, as Kumagai and Oba's point charges (Phys. Rev. B 89, 195205) in the crystal's calculated static permittivity. The warm-ups start from neutral atoms' density, which in a charged cell draws a harmless warning from VASP's mixer (BRMIX).", "definitions": "A positive shift is to a higher binding energy. It's that between two peaks of one sample, with one Fermi level, in the limit of few defects. A defect that moves the Fermi level also moves all the peaks together, which isn't counted. A charged defect's own potential is counted, with no screening by free carriers or by a nearby defect of the other sign. The initial-state part is from the Kohn–Sham core level in the ground state, and the screening part is the rest, which is negative where the electrons screen the hole better than at the reference. The final state is the one that an SCF with a closed shell reached, and there are no satellites, widths or intensities. Few atoms lie beside a dilute defect, so a shift doesn't show that its peak could be seen. A small v is a vacancy.", "lab_check": "This method missed its lab check, whose mark was a mean miss of 25%. On 36 shifts of a host's atom with one or two known bonds changed, r²SCAN's mean miss was 0.63 eV, or 56% of the measured shifts' mean size (59% in HSE06 and 52% in PBEsol). Of the 34 that were measured at 0.3 eV or more, it gave 33 the right sign and 1 almost no shift, but it gave the smaller shift of Si–H in silicon the wrong sign. All are lines of O, C, Si, Ge or As, so no metal's line was checked, and none was measured at a lone defect in a bulk crystal. They are of the same bond at a surface, at an interface or in a film, where its strain, screening and charge differ. Our shift was too large in 13 of the 14 where our defect was charged (mostly O–H), and too small in 15 of the 22 where it was neutral. On 6 shifts between two forms of a guest, mostly in heavily doped or implanted samples, r²SCAN's mean miss was 2.55 eV (89%), with every sign right. Most of that miss is from two shifts in SiO₂ between forms of opposite charge, which it made about 2.5 times too large.", "known_error": "In our tests in r²SCAN, a cell about twice as large moved 35 shifts at 16 charged defects by a mean 0.02 eV (1.5% of their mean size) and at most 0.08, and 12 shifts at 6 neutral ones by a mean 0.04 eV (6%) and at most 0.15, at a deep defect in silicon. A cutoff of 600 eV with harder PAW files for the light elements moved 20 shifts by a mean 0.01 eV (0.7%). Like atoms' core levels in the perfect cells differ by up to 0.04 eV, and mostly by under 0.01, so a shift of under 0.1 eV means little. Searching 61 defects again, with three times the random moves, found a lower state at 7 of their 183 stable charges (4%).", "notes": ["With one k-point, atoms that should be alike beside a deep defect in silicon can differ in their places and shifts, and the most shifted of them is the one given. This host has shown the same error.", "This PAW file for As freezes the shallow 3d shell that holds the hole, which can put its shifts off, above all beside O or F. ", "In our test on one pair of gas molecules, the frozen core of this PAW file for B made the B 1s shift 7% larger than all-electron ΔSCF's in PySCF."], "lines": [{"line": "As 3d", "atom": "As2", "which": "the As whose bonds the defect changes most, or one of several such, which is on or near a site of its own, 2.0 Å from the nearest part of the defect", "neighbours_in_r²SCAN": "3 B at 2.07 to 2.08 Å", "against": "the line of As in the perfect crystal", "shift_eV": {"r²SCAN": -2.56, "HSE06": -2.6, "PBEsol": -2.42}, "agreement_between_methods": "The three methods agree on the sign. They span 0.18 eV, or 7% of their mean size.", "parts_in_r²SCAN_eV": {"initial_state": -2.51, "screening": -0.05}, "alignment_and_images_included_in_r²SCAN_eV": -0.89, "reference_sites_in_r²SCAN": [{"neighbours": "4 B at 2.07 Å"}]}, {"line": "B 1s", "atom": "B14", "which": "of the B at and around the defect, the one with the largest initial-state shift, which is on or near a site of its own, 3.4 Å from the nearest part of the defect", "neighbours_in_r²SCAN": "4 As at 2.05 to 2.08 Å", "against": "the line of B in the perfect crystal", "shift_eV": {"r²SCAN": -1.31, "HSE06": -1.34, "PBEsol": -1.27}, "agreement_between_methods": "The three methods agree on the sign. They span 0.07 eV, or 5% of their mean size.", "parts_in_r²SCAN_eV": {"initial_state": -1.29, "screening": -0.02}, "alignment_and_images_included_in_r²SCAN_eV": -0.86, "reference_sites_in_r²SCAN": [{"neighbours": "4 As at 2.07 Å"}]}], "structure_in_r²SCAN": {"shape": "A 4-fold site of B is empty.", "largest_force_eV_per_Å": 0.03, "triplet_above_the_closed_shell_at_this_structure_and_k_point_eV": 1.07, "nearest_and_most_shifted_atoms": {"columns": "atom, x, y and z (Å from the defect's middle), and initial-state shift (eV; As 3d and B 1s) from its own site in the perfect crystal, or for one of the defect's own atoms from its reference", "rows": ["As1 -1.136 -1.136 1.136 -2.46", "As2 1.140 1.141 1.150 -2.51", "As3 1.140 -1.150 -1.140 -2.51", "As4 -1.150 1.140 -1.140 -2.51", "B5 -2.381 -2.381 0.035 -1.29", "B6 -0.035 -2.381 2.381 -1.29", "B7 -2.381 -0.035 2.381 -1.29", "B8 2.381 -0.040 -2.381 -1.28", "B9 -0.041 2.381 -2.381 -1.28", "B10 2.381 2.381 0.041 -1.28", "B11 2.386 0.038 2.386 -1.29", "B12 0.038 -2.386 -2.386 -1.29", "B13 2.386 -2.386 -0.037 -1.29", "B14 -2.386 0.038 -2.386 -1.29", "B15 0.038 2.387 2.386 -1.29", "B16 -2.386 2.387 -0.037 -1.29"]}, "primitive_cell_Å": ["2.3922 -2.3922 0.0000", "-2.3922 0.0000 -2.3922", "2.3922 2.3922 0.0000"], "supercell_matrix": [[-3, 0, 3], [-3, 0, -3], [-3, -6, -3]], "nearest_image_Å": 14.4}, "run_times": ["r²SCAN relaxation in VASP, with core levels and a triplet's single point (215 atoms): 478 s on 16 vCPUs (AMD EPYC).", "r²SCAN relaxation of the perfect cell in VASP, with core levels (216 atoms): 388 s on 16 vCPUs (AMD EPYC).", "r²SCAN single point in VASP, and its Bader charges in critic2 (216 atoms): 219 s on 16 vCPUs (Intel Xeon).", "r²SCAN single points without a core hole and with each, in VASP, from a semilocal warm-up, 3 runs (215 to 216 atoms): 342 to 471 s each on 16 vCPUs (AMD EPYC, Intel Xeon).", "HSE06 single point without a core hole, in VASP, from a semilocal warm-up, 2 runs (215 to 216 atoms): 762 to 973 s each on 16 vCPUs (AMD EPYC, Intel Xeon).", "HSE06 single point with a core hole, in VASP, from a semilocal warm-up, 4 runs (215 to 216 atoms): 546 to 1,016 s each on 16 vCPUs (AMD EPYC, Intel Xeon).", "PBEsol single points without a core hole and with each, in VASP, from a semilocal warm-up, 3 runs (215 to 216 atoms): 157 to 235 s each on 16 vCPUs (AMD EPYC, Intel Xeon).", "PBEsol single point without a core hole, in VASP, from a semilocal warm-up (216 atoms): 89 s on 16 vCPUs (AMD EPYC)."]}